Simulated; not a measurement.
{"series": "The residual resistivity of amorphous Zr–Si", "what_changes": "the share of Si", "about": "These values are gathered from the members' own records, and the series may have further members that aren't given here. A pair of members is compared in the methods that have both. The methods disagree on it if two put it in opposite orders, each by more than any stated margin, and it's otherwise too close to tell if one is within that margin. Signs are counted likewise. A percentage is null where the mean size is within the margin. Agreement between methods doesn't show that they're right.", "quantities": [{"quantity": "the residual resistivity, in µΩ·cm", "methods_and_checks": ["The Kubo–Greenwood formula on plane-wave DFT in VASP, with our own extrapolation from an added scattering rate η to none, in three glasses of about 140 atoms that a learned potential quenched, with their atoms at rest after relaxations by a learned potential and then PBEsol. The cells' scatter leaves a value unsure by several per cent or more, in all the methods alike, so close members' order is unsure. We haven't tested the size of the glass's cell, or the speed of its quench. This method missed its lab check on glasses. r²SCAN (or PBEsol, for one with moments) was off by a factor of 1.5 on average, where our limit for passing is 1.35, against the measured resistivities of 14 amorphous alloys of transition metals with Si, Al or N. It was too low for 12 of them, and sevenfold too low for the richest in Si. It also put two of Ti with Si in the wrong order, among three pairs that differ only in composition. All were of two elements, only one had N, and none had Cu, Ru, Rh, Ir, B, C, O or two transition metals."], "members": [{"member": "33.3 at.% Si", "r²SCAN": 192.0, "PBEsol": 178.0, "LDA": 175.0}, {"member": "50.0 at.% Si", "r²SCAN": 203.0, "PBEsol": 199.0, "LDA": 199.0}, {"member": "66.7 at.% Si", "note": "In our lab check, glasses with 65% of Si or more came out too low, by up to sevenfold.", "r²SCAN": 160.0, "PBEsol": 156.0, "LDA": 156.0}], "agreement": {"margin": 10.0, "all methods": {"on_each_member's_sign": {"agree": 3, "disagree": 0}, "on_each_pair's_order": {"agree": 3, "disagree": 0}}, "PBEsol against r²SCAN": {"on_each_member's_sign": {"agree": 3, "disagree": 0}, "on_each_pair's_order": {"agree": 3, "disagree": 0}, "mean_difference": -7.33, "mean_absolute_difference_as_percent_of_the_mean_size": 4.0, "mean_absolute_difference_in_changes_between_members_as_percent_of_their_mean_size": 23.3}, "LDA against r²SCAN": {"on_each_member's_sign": {"agree": 3, "disagree": 0}, "on_each_pair's_order": {"agree": 3, "disagree": 0}, "mean_difference": -8.33, "mean_absolute_difference_as_percent_of_the_mean_size": 4.5, "mean_absolute_difference_in_changes_between_members_as_percent_of_their_mean_size": 30.2}}}]}